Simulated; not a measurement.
{"formula": "ZrRh5Zn2", "space_group": "I4/mmm", "property": "plasma frequency and Fermi velocity", "method": {"name": "r²SCAN", "program": "The DFT code and BoltzTraP2 26.3.1", "known_error": "In our tests on 28 metals, its plasma frequencies missed the measured ones by 13% in the median and were mostly too high, most of all in the magnets Fe and FeSn, at 1.7 and 2.6 times the measured."}, "notes": ["BoltzTraP2 interpolated the bands from 1066 irreducible k-points. The sums over the Fermi surface are at 300 K, without spin–orbit coupling. The plasma frequency is Drude's, unscreened. All electrons are taken to have one mean free path λ, which isn't calculated. Correlations that make electrons heavier are left out."], "values": {"plasma_frequency_eV": 4.09, "rms_fermi_velocity_1e5_m_per_s": 4.4, "resistivity_times_mean_free_path_1e-16_ohm_m2": 13.9, "lowest_plasma_frequency_eV": 3.6, "highest_plasma_frequency_eV": 4.31, "resistivity_times_mean_free_path_along_best_axis_1e-16_ohm_m2": 13.1, "resistivity_times_mean_free_path_along_worst_axis_1e-16_ohm_m2": 15.9}, "structure": {"cell": {"a": 4.037, "c": 14.024}, "sites": [["Zr", "2a", 0, 0, 0], ["Rh", "2b", 0, 0, 0.5], ["Rh", "8g", 0, 0.5, 0.1336], ["Zn", "4e", 0, 0, 0.2499]], "relaxed_in": "r²SCAN", "starting_structure": "a calculated one from the Alexandria database"}, "ground_state": {"method": "r²SCAN", "program": "dft", "energy_above_hull_meV_per_atom": 22, "magnetic_order": "none"}, "notes_on_the_results": {"notes": ["The plasma frequency is 4.31 eV in the ab plane and 3.60 along c, with a root mean square of 4.09. On their own k-mesh, these sums have 0.47 states per eV and atom at the Fermi level.", "The resistivity times λ is 13.1 × 10⁻¹⁶ Ω m² in the ab plane and 15.9 along c, with a harmonic mean of 13.9."]}, "run_times": {"this_property": ["r²SCAN single point with band energies, 2 runs (8 atoms, 400 k-points): 12 s (bands at 87 k-points) and 19 s (bands at 161 k-points) on 4 vCPUs (AMD EPYC).", "r²SCAN single point with band energies, 5 runs (8 atoms, 400 k-points): from 9 s (bands at 320 k-points) to 17 s (bands at 1,066 k-points) on 16 vCPUs (AMD EPYC), summing to 57 s.", "BoltzTraP2, band interpolation and Boltzmann transport, 4 runs (8 atoms, 9 bands): from 6 s (87 irreducible k-points) to 17 s (1,066 irreducible k-points) on 4 vCPUs (AMD EPYC), summing to 36 s.", "Together these used 20 vCPU-minutes."]}}